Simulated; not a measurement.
{"formula": "SrNb2O4", "space_group": "Pbcm", "property": "phonon spectrum", "method": {"name": "harmonic phonons by finite displacements in r²SCAN", "program": "The DFT code for the forces and phonopy 4.13 for the interpolation, with our own scripts for the force constants and sums", "known_error": "In our tests of r²SCAN on insulators without moments, the highest optical frequency at Γ, without any longitudinal shift, was typically 1.3% from the measured one (91 crystals) and the entropy at 298 K 1.2% (62), with nine in ten within about 6 and 4%, but one soft polar mode was 30% too low."}, "notes": ["The force constants are from frozen waves at 8 distinct wavevectors, on a superlattice that is at least 10 Å across.", "The LO–TO splitting is from Born charges and ε∞ found by perturbation theory with r²SCAN.", "The optical frequencies at Γ are without the shift of the longitudinal modes.", "The sums over the modes are given whether or not the crystal survives to each temperature, and leave out anharmonicity and thermal expansion.", "An instability between the calculated wavevectors could be missed, as could a weak one to a uniform strain.", "The Debye temperature is that of a Debye spectrum with the same mean frequency, and can lie far from the usual one, which rests on the sound waves.", "The dispersion's lines are in the reciprocal axes of the conventional cell, and run from Γ up to the wave that doubles the primitive cell. A point with * is interpolated, which is least sure for the lowest branches, and can make a real mode imaginary. At ζ = 0 the longitudinal modes have their shift for that direction.", "Wavevectors q are in the reciprocal axes of the conventional cell.", "The remaining notes are on the crystal's structure and ground state.", "The gap in r²SCAN is typically 20 to 30% too narrow, by our tests."], "structure": {"cell": {"a": 5.092, "b": 12.537, "c": 5.879}, "sites": [["Sr", "4d", 0.1987, 0.0036, 0.25], ["Nb", "4c", 0.3454, 0.25, 0], ["Nb", "4d", 0.1572, 0.7472, 0.25], ["O", "4d", 0.4876, 0.6461, 0.25], ["O", "4d", 0.4886, 0.8507, 0.25], ["O", "8e", 0.0093, 0.1445, 0.5044]], "relaxed_in": "r²SCAN", "starting_structure": "a calculated one from the Materials Project"}, "values": {"has_imaginary_modes": false, "highest_frequency_cm-1": 702, "optical_frequencies_at_gamma_cm-1": [44, 62, 87, 100, 109, 128, 134, 144, 148, 153, 154, 165, 174, 224, 229, 232, 236, 244, 246, 254, 256, 259, 259, 270, 270, 276, 276, 330, 331, 342, 343, 354, 354, 401, 402, 406, 409, 415, 416, 419, 421, 428, 428, 429, 430, 437, 442, 443, 444, 449, 449, 454, 458, 460, 460, 461, 464, 470, 471, 471, 475, 477, 477, 480, 483, 484, 488, 507, 513, 514, 518, 534, 546, 546, 556, 565, 588, 633, 650, 656, 700], "highest_longitudinal_frequency_at_gamma_cm-1": 702, "frequencies_at_zone_boundary_cm-1": {"q = (0, 1/2, 0)": [28, 28, 40, 40, 90, 90, 94, 94, 120, 120, 145, 145, 151, 151, 169, 169, 233, 233, 245, 245, 247, 247, 256, 256, 267, 267, 270, 270, 280, 280, 331, 331, 343, 343, 354, 354, 401, 401, 408, 408, 415, 415, 420, 420, 428, 428, 429, 429, 441, 441, 443, 443, 450, 450, 455, 455, 460, 460, 463, 463, 470, 470, 474, 474, 474, 474, 481, 481, 487, 487, 510, 510, 516, 516, 540, 540, 547, 547, 580, 580, 653, 653, 701, 701], "q = (1/2, 0, 1/2)": [86, 86, 94, 94, 143, 143, 151, 151, 151, 151, 163, 163, 198, 198, 206, 206, 212, 212, 213, 213, 219, 219, 220, 220, 229, 229, 233, 233, 303, 303, 304, 304, 306, 306, 306, 306, 403, 403, 404, 404, 425, 425, 426, 426, 438, 438, 440, 440, 446, 446, 447, 447, 455, 455, 456, 456, 468, 468, 469, 469, 473, 473, 475, 475, 487, 487, 487, 487, 515, 515, 518, 518, 538, 538, 540, 540, 559, 559, 577, 577, 593, 593, 604, 604], "q = (0, 0, 1/2)": [89, 89, 93, 93, 115, 115, 134, 134, 140, 140, 151, 151, 155, 155, 181, 181, 184, 184, 218, 218, 227, 227, 230, 230, 263, 263, 265, 265, 303, 303, 304, 304, 340, 340, 342, 342, 409, 409, 411, 411, 425, 425, 427, 427, 433, 433, 434, 434, 436, 436, 442, 442, 448, 448, 450, 450, 464, 464, 467, 467, 469, 469, 472, 472, 484, 484, 488, 488, 498, 498, 500, 500, 512, 512, 525, 525, 575, 575, 585, 585, 617, 617, 632, 632], "q = (1/2, 1/2, 1/2)": [90, 90, 90, 90, 139, 139, 139, 139, 169, 169, 169, 169, 197, 197, 197, 197, 212, 212, 212, 212, 217, 217, 217, 217, 233, 233, 233, 233, 303, 303, 303, 303, 306, 306, 306, 306, 404, 404, 404, 404, 425, 425, 425, 425, 439, 439, 439, 439, 447, 447, 447, 447, 456, 456, 456, 456, 469, 469, 469, 469, 474, 474, 474, 474, 487, 487, 487, 487, 516, 516, 516, 516, 539, 539, 539, 539, 567, 567, 567, 567, 600, 600, 600, 600], "q = (1/2, 0, 0)": [90, 101, 109, 119, 123, 128, 137, 137, 141, 143, 155, 156, 176, 177, 177, 181, 181, 186, 207, 219, 238, 238, 248, 248, 251, 251, 252, 252, 260, 260, 265, 276, 349, 350, 359, 359, 400, 400, 404, 405, 414, 414, 429, 430, 431, 432, 433, 435, 439, 440, 441, 443, 445, 448, 450, 455, 460, 464, 465, 467, 472, 476, 477, 478, 495, 496, 497, 498, 500, 504, 518, 524, 524, 535, 542, 549, 575, 579, 585, 590, 593, 611, 617, 621], "q = (0, 1/2, 1/2)": [94, 94, 94, 94, 125, 125, 125, 125, 141, 141, 141, 141, 162, 162, 162, 162, 207, 207, 207, 207, 230, 230, 230, 230, 264, 264, 264, 264, 303, 303, 303, 303, 341, 341, 341, 341, 410, 410, 410, 410, 426, 426, 426, 426, 434, 434, 434, 434, 439, 439, 439, 439, 448, 448, 448, 448, 466, 466, 466, 466, 470, 470, 470, 470, 486, 486, 486, 486, 499, 499, 499, 499, 519, 519, 519, 519, 579, 579, 579, 579, 626, 626, 626, 626], "q = (1/2, 1/2, 0)": [95, 95, 113, 113, 119, 119, 142, 142, 155, 155, 155, 155, 158, 158, 179, 179, 193, 193, 210, 210, 238, 238, 248, 248, 250, 250, 253, 253, 261, 261, 270, 270, 349, 349, 359, 359, 400, 400, 405, 405, 414, 414, 429, 429, 432, 432, 434, 434, 440, 440, 442, 442, 446, 446, 452, 452, 462, 462, 466, 466, 475, 475, 477, 477, 496, 496, 496, 496, 502, 502, 522, 522, 531, 531, 544, 544, 576, 576, 588, 588, 604, 604, 619, 619]}, "dispersion_cm-1": {"(ζ, 0, 0)": {"ζ = 0": [0, 0, 0, 44, 62, 87, 100, 109, 132, 134, 144, 148, 153, 154, 165, 174, 224, 229, 232, 236, 244, 246, 254, 256, 259, 259, 270, 270, 275, 276, 330, 331, 342, 343, 354, 354, 401, 402, 406, 409, 415, 416, 419, 421, 427, 428, 429, 437, 437, 442, 443, 444, 449, 454, 458, 459, 460, 461, 464, 467, 470, 471, 471, 475, 477, 480, 480, 483, 484, 504, 507, 513, 514, 518, 534, 546, 547, 565, 566, 588, 633, 650, 656, 700], "ζ = 1/4*": [49, 67, 94, 94, 107, 107, 114, 134, 139, 146, 146, 149, 152, 160, 172, 173, 203, 212, 219, 220, 229, 232, 240, 246, 253, 253, 258, 263, 264, 266, 328, 329, 340, 341, 351, 352, 400, 401, 411, 412, 416, 417, 419, 425, 429, 430, 431, 435, 440, 442, 445, 447, 447, 451, 453, 455, 464, 466, 466, 466, 469, 470, 471, 480, 487, 487, 490, 494, 495, 501, 513, 519, 526, 530, 538, 542, 544, 571, 581, 592, 612, 617, 634, 661], "ζ = 1/2": [90, 101, 109, 119, 123, 128, 137, 137, 141, 143, 155, 156, 176, 177, 177, 181, 181, 186, 207, 219, 238, 238, 248, 248, 251, 251, 252, 252, 260, 260, 265, 276, 349, 350, 359, 359, 400, 400, 404, 405, 414, 414, 429, 430, 431, 432, 433, 435, 439, 440, 441, 443, 445, 448, 450, 455, 460, 464, 465, 467, 472, 476, 477, 478, 495, 496, 497, 498, 500, 504, 518, 524, 524, 535, 542, 549, 575, 579, 585, 590, 593, 611, 617, 621]}, "(0, ζ, 0)": {"ζ = 0": [0, 0, 0, 44, 62, 87, 100, 109, 128, 134, 144, 148, 153, 154, 165, 174, 229, 232, 236, 244, 246, 250, 254, 256, 259, 270, 270, 270, 276, 293, 330, 331, 342, 343, 354, 354, 401, 402, 406, 409, 415, 416, 419, 421, 427, 428, 429, 430, 439, 442, 443, 444, 449, 449, 454, 458, 459, 460, 461, 464, 470, 471, 471, 475, 477, 477, 480, 483, 484, 488, 507, 513, 514, 518, 534, 546, 546, 556, 565, 588, 650, 656, 700, 702], "ζ = 1/4*": [15, 21, 39, 47, 55, 89, 99, 113, 124, 125, 144, 147, 149, 153, 166, 173, 230, 235, 239, 244, 246, 250, 254, 258, 260, 270, 270, 270, 277, 289, 330, 331, 342, 343, 354, 354, 401, 402, 407, 408, 415, 416, 419, 421, 428, 428, 429, 429, 439, 442, 442, 444, 450, 450, 454, 457, 460, 461, 462, 464, 470, 471, 472, 474, 476, 476, 481, 482, 485, 487, 508, 512, 515, 518, 536, 545, 546, 550, 571, 586, 651, 655, 700, 702], "ζ = 1/2": [28, 28, 40, 40, 90, 90, 94, 94, 120, 120, 145, 145, 151, 151, 169, 169, 233, 233, 245, 245, 247, 247, 256, 256, 267, 267, 270, 270, 280, 280, 331, 331, 343, 343, 354, 354, 401, 401, 408, 408, 415, 415, 420, 420, 428, 428, 429, 429, 441, 441, 443, 443, 450, 450, 455, 455, 460, 460, 463, 463, 470, 470, 474, 474, 474, 474, 481, 481, 487, 487, 510, 510, 516, 516, 540, 540, 547, 547, 580, 580, 653, 653, 701, 701]}, "(0, 0, ζ)": {"ζ = 0": [0, 0, 0, 44, 62, 87, 107, 109, 128, 134, 144, 148, 153, 154, 165, 174, 224, 229, 232, 236, 244, 246, 254, 256, 259, 259, 270, 270, 275, 276, 330, 331, 342, 343, 354, 354, 401, 402, 406, 409, 415, 416, 419, 421, 428, 429, 430, 436, 437, 442, 443, 444, 449, 449, 454, 458, 459, 461, 464, 470, 471, 471, 475, 477, 477, 480, 483, 484, 488, 507, 507, 513, 514, 518, 534, 546, 546, 556, 565, 588, 633, 650, 656, 700], "ζ = 1/4*": [32, 61, 90, 95, 95, 112, 122, 128, 130, 137, 141, 148, 148, 148, 149, 178, 204, 208, 212, 219, 220, 230, 258, 259, 260, 260, 267, 269, 297, 297, 317, 318, 337, 337, 349, 351, 407, 409, 410, 413, 413, 415, 423, 425, 428, 429, 437, 437, 437, 443, 445, 446, 446, 451, 455, 457, 457, 458, 459, 462, 470, 475, 477, 477, 478, 481, 483, 491, 494, 503, 505, 511, 512, 516, 534, 539, 548, 565, 584, 598, 617, 620, 638, 670], "ζ = 1/2": [89, 89, 93, 93, 115, 115, 134, 134, 140, 140, 151, 151, 155, 155, 181, 181, 184, 184, 218, 218, 227, 227, 230, 230, 263, 263, 265, 265, 303, 303, 304, 304, 340, 340, 342, 342, 409, 409, 411, 411, 425, 425, 427, 427, 433, 433, 434, 434, 436, 436, 442, 442, 448, 448, 450, 450, 464, 464, 467, 467, 469, 469, 472, 472, 484, 484, 488, 488, 498, 498, 500, 500, 512, 512, 525, 525, 575, 575, 585, 585, 617, 617, 632, 632]}}, "density_of_states": {"bin_width_cm-1": 40, "percent_of_modes": [0, 1, 5, 8, 5, 8, 7, 3, 5, 0, 15, 19, 10, 5, 5, 3, 1, 0]}, "mean_frequency_cm-1": 366, "mean_frequency_by_element_cm-1": {"Sr": 150, "Nb": 284, "O": 460}, "debye_temperature_of_the_mean_frequency_K": 701, "widest_gap_cm-1": 41, "branch_groups": [{"branches": 36, "range_cm-1": [0, 359], "kinetic_energy_percent": {"Nb": 55, "Sr": 33, "O": 12}}, {"branches": 48, "range_cm-1": [400, 702], "kinetic_energy_percent": {"O": 91}}], "zero_point_energy_meV_per_atom": 68.0, "vibrational_free_energy_meV_per_atom": {"50 K": 68, "100 K": 67, "200 K": 60, "298 K": 45, "600 K": -34, "1000 K": -195}, "vibrational_entropy_J_per_K_mol_atoms": {"50 K": 0.8, "100 K": 3.5, "200 K": 10.5, "298 K": 17.3, "600 K": 32.3, "1000 K": 44.4}, "isochoric_heat_capacity_J_per_K_mol_atoms": {"50 K": 2.0, "100 K": 6.3, "200 K": 14.5, "298 K": 19.0, "600 K": 23.2, "1000 K": 24.3}, "isochoric_specific_heat_at_298_K_J_per_g_K": 0.393, "mean_on_site_force_constant_N_per_m": {"Sr": 134, "Nb": 517, "O": 209}, "rms_displacement_along_one_axis_at_298_K_Å": {"Sr": 0.075, "Nb": 0.049, "O": 0.067}, "rms_displacement_along_one_axis_at_0_K_Å": {"Sr": 0.038, "Nb": 0.028, "O": 0.051}, "rms_displacement_by_axis_at_298_K_Å": {"Sr": {"a": 0.077, "b": 0.062, "c": 0.083}, "Nb": {"a": 0.045, "b": 0.055, "c": 0.047}, "O": {"a": 0.066, "b": 0.067, "c": 0.068}}}, "ground_state": {"method": "r²SCAN", "program": "dft", "energy_above_hull_meV_per_atom": 0, "magnetic_order": "none"}, "notes_on_the_results": {"notes": ["The zone's boundary is listed only where a wave doubles the cell. The softest mode there has 61% of its kinetic energy on Nb, 20% on O and 18% on Sr, and moves the atoms mostly along c."]}, "run_times": {"this_property": ["r²SCAN single point (28 atoms, 64 k-points): 39 s on 4 vCPUs (AMD EPYC).", "r²SCAN single point, 109 runs: from 20 s (28 atoms, 64 k-points) to 2.2 min (56 atoms, 32 k-points) on 16 vCPUs, summing to 85 min.", "r²SCAN DFPT permittivity and Born charges with their ground state (28 atoms, 48 k-points, further k-points of its own for the field's response): 58 s on 16 vCPUs (AMD EPYC).", "phonopy, phonon spectrum and thermal properties from given force constants (28 atoms): 6 s on 4 vCPUs (AMD EPYC).", "phonopy, phonon density of states from given force constants (28 atoms): 3 s on 4 vCPUs (AMD EPYC).", "phonopy, phonon dispersion from given force constants (28 atoms): 2 s on 4 vCPUs (AMD EPYC).", "Together these used 23 vCPU-hours."]}}